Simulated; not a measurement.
{"formula": "Na2CuZnF6", "space_group": "P2_1/c", "property": "band gap", "method": {"name": "HSE06, without phonons or spin–orbit coupling", "program": "dft", "known_error": "In our tests on 44 magnetic insulators of 3d metals, HSE06 missed the measured gap, mostly an edge of absorption, by 0.7 eV on average, and was usually too wide."}, "notes": ["Excitations within a partly filled d shell can absorb light far below this gap.", "The remaining notes are on the crystal's structure and ground state.", "r²SCAN can choose the wrong magnetic order, or give one to a crystal that really has none."], "caution": "The crystal's structure or ground state is in some doubt; see the notes after the results.", "values": {"band_gap_eV": 4.1, "gap_type": "direct", "valence_top_at": "Γ", "conduction_bottom_at": "Γ", "least_direct_gap_eV": 4.1, "sizes_of_the_largest_moments_within_atomic_spheres_μB": {"Cu": 0.83}}, "structure": {"cell": {"a": 5.367, "b": 5.701, "c": 9.198, "beta": 124.67}, "sites": [["Na", "4e", 0.2741, 0.0693, 0.7552], ["Cu", "2a", 0, 0, 0], ["Zn", "2d", 0.5, 0, 0.5], ["F", "4e", 0.1311, 0.036, 0.24], ["F", "4e", 0.2684, 0.6807, 0.0619], ["F", "4e", 0.3483, 0.1905, 0.0484]], "relaxed_in": "r²SCAN", "starting_structure": "a calculated one from the Alexandria database"}, "ground_state": {"method": "r²SCAN", "program": "dft", "energy_above_hull_meV_per_atom": 14, "band_gap_eV": 0.91, "magnetic_order": "ferromagnetic", "kind_of_order_is_decided_in_this_method": false}, "notes_on_the_results": {"notes": ["Both edges belong to the minority spin.", "The remaining notes are on the crystal's structure and ground state.", "The magnetic order is undecided, since the lowest states are too close to rank with confidence.", "The gap depends on the order: in r²SCAN and on the same k-points, another state, with opposed spins and no net moment, has a gap that is 0.07 eV wider."]}, "run_times": {"this_property": ["HSE06 single point with band energies (20 atoms, 36 k-points, bands at 6 k-points, spin-polarised): 67 s on 16 vCPUs (Intel Xeon)."]}}